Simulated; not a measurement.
{"material": "amorphous SiO₂/largely crystalline HfO₂ with an oxide layer of 75% Lu and 25% Dy", "family": "dipole layers between amorphous silica and largely crystalline hafnia", "design": {"dopant": "Dy", "codopant": "Lu", "share": 75}, "added_cations_1e14_per_cm2": {"Dy": 1.81, "Lu": 5.44}, "method": "Learned potentials made this structure. NEP89 quenched the two films, and PET-MAD relaxed them, and then, with every mass set to 25 u, melted the middle of the stack at 5000 K, held it at 3200 K for 4.5 ps, cooled it to 1400 K in 9 ps and then to 100 K, and relaxed it. r²SCAN in our DFT code at 500 eV (PAW, Γ point, dipole correction) then relaxed it for up to 12 steps, towards 0.12 eV/Å. Atoms tagged 0 stayed where the potentials put them, and those tagged 2 moved as one body. The undoped stacks' and crystalline oxides' values were calculated beforehand in our DFT code, with the same PAW files. A threshold shift is the vacuum step of a blank, which is the same stack with a layer of HfO₂, less this stack's. The learned potential is poor for open 4f shells, so it melted Y in place of Dy, and only the DFT relaxation tells the two apart. There Dy is trivalent, with its 4f electrons held in the core, so their levels are left out of the gap.", "check_against_measurements": "This method missed its check: for six elements, differences between mean shifts were 0.32 V off, where 0.25 was allowed and predicting no change gives 0.44. That supports a large change's direction, and not its size. The other quantities are unchecked. Measured with Dy alone, in other stacks: about −0.25 V from a 1 nm cap, of which an unknown share reached the interface (Van Elshocht et al., Journal of Vacuum Science and Technology B 27, 209, 2009). No measured shift was compared for Lu.", "limits": "There is no silicon channel, gate metal or fixed charge, and the layer was put at the interface by hand. The potentials have no explicit long-range electrostatics. PET-MAD's energies favour large dipoles more than r²SCAN's do, so it probably exaggerates differences between layers. The slab's free faces can set its gap. The melt's height is fixed by an assumed volume for each oxide, which the added thickness mostly repeats.", "note": "This is one small glass. Its step scatters from glass to glass by 0.6 to 1.2 V, depending on the layer, so only the mean of many is a prediction. A state's shares are as our DFT code divides it among the atoms, and another division would give other shares.", "caution": "Some of these results are doubtful; see the notes after them.", "zero_of_the_shifts": "The blank only adds HfO₂ to HfO₂, which should shift nothing, yet its vacuum step lies 0.26 ± 0.05 V from that of the stack with no layer, for an unknown cause. So the zero of these shifts is unsure by about that much, and those from the blank were mostly more negative than the measured ones.", "threshold_shift_of_all_cells_V": {"mean": -0.384, "standard_error": 0.072, "cells": 127, "mean_from_the_stack_with_no_layer": -0.117}, "r2SCAN": {"vacuum_step_hafnia_less_silica_eV": -0.793, "slab_gap_eV": 4.294, "highest_filled_state_shares": {"Si": 0.02, "O": 0.89, "Hf": 0.0, "Lu": 0.09, "Dy": 0.0}, "lowest_empty_state_shares": {"Si": 0.09, "O": 0.61, "Hf": 0.12, "Lu": 0.11, "Dy": 0.08}, "threshold_shift_V": -1.04, "largest_force_left_eV_per_angstrom": 0.109, "dopants": {"Dy": {"effective_coordination_number": 5.3, "oxygen_bond_angstrom": 2.272, "share_of_its_oxygens_on_Si": 0.55, "share_of_its_oxygens_on_Hf": 0.18}, "Lu": {"effective_coordination_number": 4.47, "oxygen_bond_angstrom": 2.174, "share_of_its_oxygens_on_Si": 0.5, "share_of_its_oxygens_on_Hf": 0.35}}, "Si_O_Si_bridges": 42, "oxygens_on_one_Si": 12, "O_O_bonds": 0}, "structure_from_the_learned_potentials": {"cell_angstrom": [10.5, 10.5, 29.0], "elements": "Si O O O O Si O Si O O O O O O O O Si O O O O Si Si O Si Si Si Si O O O O O O O O O Si O O O Si Si O O O Si O Si Si Si Si O O Si O O O O O O O Si Si O O Si Si O Si O O Hf O O O Hf O O Hf O Hf Hf Hf O O O Hf Hf Hf O O O O O O O O O O O Hf O Hf Hf O O O Hf Hf O Hf O Hf O O O O O Hf Hf O O O O O Hf O O O O Hf Hf O Hf O O O O O O O Hf Hf O O O O O Lu Lu O O Lu O Dy Lu O O Dy O Lu Lu O", "tags": "11111001100110100000000001110111011111111100100110011011011010110000000121211111112121121212121212212222112111111121222221222111221221112222122211111111111111111111", "positions_angstrom": [[6.626, 8.902, 13.935], [4.985, 6.052, 13.543], [7.104, 9.469, 15.391], [2.076, 7.874, 11.067], [4.121, 10.213, 10.495], [8.188, 0.898, 6.796], [1.486, 5.811, 5.147], [2.835, 0.416, 11.191], [0.549, 5.829, 12.122], [5.612, 6.841, 7.144], [10.018, 4.666, 8.407], [8.253, 3.481, 10.24], [8.86, 1.783, 14.156], [2.063, 1.444, 7.767], [8.736, 9.063, 10.421], [3.98, 1.221, 5.819], [5.26, 0.381, 6.389], [0.76, 6.857, 7.463], [5.217, 0.581, 7.99], [10.128, 4.132, 5.9], [8.543, 2.496, 7.123], [6.962, 6.324, 7.942], [1.515, 7.2, 6.056], [6.756, 0.891, 5.984], [4.861, 9.972, 9.098], [1.713, 6.331, 11.157], [9.251, 2.184, 10.478], [8.329, 4.72, 15.69], [9.312, 0.175, 5.822], [3.412, 1.949, 11.405], [6.984, 5.273, 11.895], [3.192, 5.745, 11.821], [3.102, 7.544, 6.27], [7.152, 7.32, 13.77], [2.622, 4.654, 14.272], [2.589, 10.186, 12.605], [6.274, 9.411, 9.682], [10.074, 1.451, 13.143], [1.648, 0.269, 10.096], [10.214, 1.652, 9.243], [6.644, 5.482, 9.31], [3.73, 5.056, 13.173], [1.259, 4.335, 5.861], [4.125, 8.691, 8.405], [1.61, 5.624, 9.708], [7.865, 5.227, 7.077], [2.407, 1.551, 6.137], [7.381, 9.628, 12.691], [6.611, 5.846, 13.37], [0.943, 5.465, 8.284], [9.067, 4.085, 7.156], [7.755, 9.151, 9.108], [10.096, 10.094, 15.881], [0.387, 9.993, 7.686], [8.546, 10.082, 11.677], [7.164, 4.676, 14.394], [1.448, 0.438, 5.441], [8.232, 0.999, 10.941], [5.573, 3.458, 10.583], [7.754, 7.709, 8.375], [10.18, 2.413, 11.821], [8.077, 10.421, 8.141], [6.909, 4.404, 10.493], [4.895, 2.567, 11.766], [0.643, 8.482, 5.504], [5.111, 9.277, 6.065], [0.287, 9.986, 6.063], [4.492, 8.036, 6.948], [2.027, 2.975, 5.403], [0.948, 0.635, 8.688], [1.867, 4.512, 7.364], [4.462, 3.595, 13.01], [8.427, 9.783, 22.314], [8.776, 4.538, 18.344], [4.546, 9.776, 23.8], [5.974, 9.796, 20.055], [10.086, 1.027, 19.695], [3.508, 7.977, 18.195], [8.777, 8.196, 18.141], [2.198, 6.285, 18.612], [9.812, 4.661, 15.129], [4.835, 8.021, 19.716], [0.592, 1.022, 23.411], [2.16, 9.73, 18.267], [7.312, 1.034, 22.031], [8.692, 6.373, 20.124], [6.289, 8.086, 18.16], [5.844, 1.029, 23.425], [7.425, 6.274, 18.486], [3.184, 6.268, 22.32], [0.995, 7.923, 18.077], [1.738, 9.77, 23.839], [6.281, 4.569, 18.152], [4.547, 6.271, 23.802], [5.935, 6.275, 19.926], [1.739, 6.267, 23.839], [3.45, 1.019, 18.116], [6.992, 6.283, 23.853], [1.742, 2.768, 23.838], [0.753, 6.329, 20.06], [4.597, 4.527, 21.837], [0.595, 8.02, 23.416], [4.593, 1.024, 21.839], [0.594, 4.52, 23.414], [2.16, 2.832, 18.354], [6.039, 0.627, 17.827], [4.55, 2.779, 23.794], [9.899, 10.377, 12.587], [7.532, 2.908, 18.421], [10.136, 8.051, 19.695], [1.014, 4.645, 18.198], [4.748, 0.986, 19.657], [3.484, 4.558, 18.206], [10.17, 4.549, 19.754], [9.84, 1.034, 21.827], [3.472, 2.744, 20.127], [9.844, 8.028, 21.832], [4.597, 8.019, 21.842], [9.797, 9.783, 23.785], [5.843, 4.53, 23.427], [8.43, 6.283, 22.32], [5.98, 2.647, 19.722], [7.315, 8.031, 22.034], [6.992, 2.781, 23.847], [6.989, 9.781, 23.844], [8.687, 1.098, 18.109], [4.855, 4.476, 19.668], [3.418, 9.769, 20.076], [2.066, 1.02, 22.023], [9.798, 6.278, 23.793], [8.694, 2.753, 20.155], [8.428, 2.784, 22.316], [3.183, 9.77, 22.322], [0.716, 9.774, 19.844], [7.364, 9.79, 18.617], [8.694, 9.834, 20.174], [9.841, 4.531, 21.831], [2.07, 8.018, 22.03], [7.314, 4.536, 22.036], [2.066, 4.519, 22.025], [0.732, 2.767, 19.87], [9.8, 2.779, 23.787], [5.845, 8.027, 23.429], [3.182, 2.771, 22.317], [5.041, 9.117, 13.966], [1.718, 2.69, 16.365], [7.966, 6.144, 16.417], [3.447, 6.276, 20.199], [0.915, 1.456, 14.077], [4.729, 10.296, 16.12], [0.756, 5.975, 14.151], [2.635, 9.85, 16.201], [7.902, 3.205, 16.297], [3.567, 8.182, 12.537], [2.343, 7.564, 14.004], [6.7, 2.304, 14.386], [2.786, 2.495, 14.654], [4.72, 1.648, 15.191], [0.858, 1.015, 18.059], [1.197, 9.392, 14.475], [5.977, 1.667, 12.485], [8.891, 8.331, 15.972], [10.196, 1.621, 16.202], [10.253, 7.719, 14.627]]}, "structure_after_r2SCAN": {"cell_angstrom": [10.5, 10.5, 29.0], "elements": "Si O O O O Si O Si O O O O O O O O Si O O O O Si Si O Si Si Si Si O O O O O O O O O Si O O O Si Si O O O Si O Si Si Si Si O O Si O O O O O O O Si Si O O Si Si O Si O O Hf O O O Hf O O Hf O Hf Hf Hf O O O Hf Hf Hf O O O O O O O O O O O Hf O Hf Hf O O O Hf Hf O Hf O Hf O O O O O Hf Hf O O O O O Hf O O O O Hf Hf O Hf O O O O O O O Hf Hf O O O O O Lu Lu O O Lu O Dy Lu O O Dy O Lu Lu O", "tags": "11111001100110100000000001110111011111111100100110011011011010110000000121211111112121121212121212212222112111111121222221222111221221112222122211111111111111111111", "positions_angstrom": [[6.631, 8.993, 13.815], [4.987, 6.142, 13.454], [7.124, 9.565, 15.254], [2.153, 7.907, 10.989], [4.122, 10.302, 10.467], [8.188, 0.898, 6.796], [1.486, 5.811, 5.147], [2.829, 0.464, 11.182], [0.582, 5.918, 12.07], [5.612, 6.841, 7.144], [10.018, 4.666, 8.407], [8.204, 3.501, 10.124], [8.801, 1.868, 14.038], [2.063, 1.444, 7.767], [8.758, 9.073, 10.381], [3.98, 1.221, 5.819], [5.26, 0.381, 6.389], [0.76, 6.857, 7.463], [5.217, 0.581, 7.99], [10.128, 4.132, 5.9], [8.543, 2.496, 7.123], [6.962, 6.324, 7.942], [1.515, 7.2, 6.056], [6.756, 0.891, 5.984], [4.861, 9.972, 9.098], [1.759, 6.374, 11.102], [9.224, 2.226, 10.375], [8.305, 4.864, 15.57], [9.312, 0.175, 5.822], [3.377, 2.006, 11.44], [6.96, 5.302, 11.796], [3.22, 5.745, 11.735], [3.102, 7.544, 6.27], [7.151, 7.419, 13.588], [2.649, 4.691, 14.165], [2.592, 10.221, 12.581], [6.268, 9.395, 9.679], [10.02, 1.536, 13.036], [1.63, 0.3, 10.106], [10.216, 1.676, 9.176], [6.578, 5.495, 9.271], [3.767, 5.099, 13.094], [1.259, 4.335, 5.861], [4.125, 8.691, 8.405], [1.642, 5.624, 9.682], [7.865, 5.227, 7.077], [2.407, 1.551, 6.137], [7.351, 9.726, 12.57], [6.609, 5.936, 13.247], [0.943, 5.465, 8.284], [9.067, 4.085, 7.156], [7.75, 9.15, 9.096], [10.091, 10.224, 15.748], [0.387, 9.993, 7.686], [8.544, 10.14, 11.587], [7.162, 4.787, 14.272], [1.448, 0.438, 5.441], [8.217, 1.031, 10.821], [5.527, 3.469, 10.49], [7.754, 7.709, 8.375], [10.124, 2.498, 11.722], [8.077, 10.421, 8.141], [6.866, 4.406, 10.42], [4.894, 2.597, 11.706], [0.643, 8.482, 5.504], [5.111, 9.277, 6.065], [0.287, 9.986, 6.063], [4.492, 8.036, 6.948], [2.027, 2.975, 5.403], [0.948, 0.635, 8.688], [1.867, 4.512, 7.364], [4.563, 3.671, 12.946], [8.397, 10.019, 22.098], [8.74, 4.753, 18.135], [4.516, 10.012, 23.584], [5.948, 10.021, 19.854], [10.046, 1.25, 19.5], [3.477, 8.234, 17.971], [8.721, 8.38, 17.974], [2.164, 6.526, 18.387], [9.797, 4.755, 15.044], [4.796, 8.252, 19.502], [0.562, 1.258, 23.195], [2.112, 9.975, 18.088], [7.282, 1.27, 21.815], [8.672, 6.583, 19.92], [6.233, 8.311, 17.946], [5.814, 1.265, 23.208], [7.383, 6.494, 18.304], [3.154, 6.503, 22.104], [0.947, 8.161, 17.854], [1.707, 10.005, 23.622], [6.246, 4.788, 17.966], [4.516, 6.507, 23.586], [5.903, 6.509, 19.726], [1.709, 6.502, 23.623], [3.405, 1.239, 17.924], [6.962, 6.519, 23.636], [1.712, 3.004, 23.622], [0.736, 6.564, 19.842], [4.566, 4.762, 21.62], [0.564, 8.256, 23.199], [4.562, 1.26, 21.623], [0.564, 4.755, 23.198], [2.121, 3.07, 18.154], [6.001, 0.833, 17.628], [4.519, 3.014, 23.577], [9.883, 10.455, 12.497], [7.489, 3.117, 18.257], [10.11, 8.274, 19.496], [0.978, 4.888, 17.974], [4.714, 1.213, 19.454], [3.45, 4.788, 17.987], [10.139, 4.79, 19.538], [9.809, 1.27, 21.611], [3.432, 2.981, 19.909], [9.814, 8.264, 21.615], [4.567, 8.255, 21.626], [9.767, 10.019, 23.569], [5.813, 4.765, 23.21], [8.4, 6.518, 22.104], [5.934, 2.868, 19.527], [7.284, 8.267, 21.818], [6.962, 3.016, 23.63], [6.959, 10.016, 23.628], [8.652, 1.314, 17.912], [4.812, 4.708, 19.455], [3.384, 9.997, 19.869], [2.036, 1.255, 21.807], [9.768, 6.513, 23.577], [8.662, 2.98, 19.953], [8.398, 3.019, 22.1], [3.152, 10.006, 22.105], [0.686, 9.993, 19.657], [7.326, 10.002, 18.418], [8.665, 10.062, 19.96], [9.811, 4.767, 21.614], [2.04, 8.254, 21.814], [7.284, 4.772, 21.82], [2.036, 4.755, 21.809], [0.691, 3.004, 19.649], [9.77, 3.015, 23.571], [5.815, 8.262, 23.213], [3.152, 3.007, 22.1], [5.043, 9.194, 13.885], [1.671, 2.86, 16.18], [7.931, 6.316, 16.233], [3.418, 6.514, 19.968], [0.871, 1.549, 13.94], [4.713, 10.371, 15.976], [0.777, 6.04, 14.102], [2.597, 10.08, 16.003], [7.844, 3.359, 16.156], [3.596, 8.213, 12.513], [2.368, 7.615, 13.978], [6.654, 2.446, 14.28], [2.768, 2.512, 14.523], [4.715, 1.72, 15.052], [0.823, 1.223, 17.885], [1.186, 9.5, 14.353], [5.994, 1.7, 12.387], [8.91, 8.454, 15.822], [10.147, 1.766, 16.054], [10.266, 7.814, 14.476]]}, "notes_on_the_results": {"known_limit": "Where our DFT code holds a lanthanide's 4f shell in the core, it uses pslibrary's PAW files with an added f projector. That projector was set by agreement with VASP, so a repeat in VASP isn't wholly independent. "}, "run_times": ["melt and quench of 2 cells with the learned potential PET-MAD, 64 runs (164 atoms): 2,667 to 5,602 s each on 4 vCPUs (AMD EPYC, Intel Xeon).", "r²SCAN relaxation in our DFT code, 127 runs (164 atoms): 112 to 2,844 s each on 16 vCPUs (AMD EPYC, Intel Xeon).", "HSE06 single point in our DFT code, 4 runs (164 atoms): 563 to 2,771 s each on 16 vCPUs (AMD EPYC, Intel Xeon)."]}